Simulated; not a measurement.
{"formula": "Mg2ZnO3", "space_group": "P-3m1", "property": "point defect", "of": {"defect": "interstitial H"}, "method": {"name": "HSE06 supercell at one k-point, with the atoms held where r²SCAN left them after a search in PBEsol, and corrected for its size", "program": "VASP 6.6.1, with our DFT code for the band gap and the permittivities, and pydefect 0.10.1 for the correction", "known_error": "This sort of defect wasn't checked systematically, but donors' levels deeper than 0.1 eV were 0.3 eV from measured ones on average, and anion vacancies' 0.5 eV."}, "notes": ["Charges from +1 to −1 were calculated, in a supercell of 96 atoms whose images lie 10.4 Å apart. There, at one mean-value k-point, away from Γ, VASP relaxed twelve defect structures with PBEsol, and then, with r²SCAN, the best at each charge that the defect held. A relaxation stops, often at its first step in the second functional, once it is predicted to gain under 4 meV more in the first or 8 meV in the second, and that gain is counted. One that runs out of steps may have up to 50 meV left. The size correction (after Kumagai and Oba) uses a static permittivity of 12.3 to 14.2 by axis.", "Only its likeliest places were calculated, so a lower one may have been missed. Only the nearest neighbours are listed, so longer bonds may be left out.", "The remaining notes are on the crystal's structure and ground state.", "The gap in r²SCAN is typically 20 to 30% too narrow, by our tests."], "caution": "Some of these results are doubtful; see the notes after them.", "structure": {"cell": {"a": 2.991, "c": 7.307}, "sites": [["Mg", "2d", "1/3", "2/3", 0.3341], ["Zn", "1a", 0, 0, 0], ["O", "1b", 0, 0, 0.5], ["O", "2d", "1/3", "2/3", 0.8283]], "relaxed_in": "r²SCAN", "starting_structure": "a calculated one from the Materials Project"}, "values": {"host_band_gap_eV": 4.97, "stable_charges": null, "transition_levels": [{"charges": "+1/-1", "above_valence_band_eV": null, "below_conduction_band_eV": null}]}, "ground_state": {"method": "r²SCAN", "program": "our DFT code", "energy_above_hull_meV_per_atom": 34, "magnetic_order": "none"}, "notes_on_the_results": {"notes": ["VASP then ran HSE06 on three of the defect's structures and on the perfect cell, with the atoms held. Those are the states that were stable in r²SCAN or might become so, and the hybrid hasn't tested any other charge. The valence-band top is the perfect cell's highest level, moved by r²SCAN's step from its k-point to the true top, and the gap of 5.0 eV is HSE06's by our DFT code.", "As the Fermi level rises through the gap, the defect's charge seems to go from +1 to −1. (+1/−1) isn't settled: at a charge of 0, the study in r²SCAN, with self-interaction taken out, traps its electron, and the hybrid binds it less than that study does, and by under 0.6 eV if at all, on a structure from that study. Whatever that state's energy, the charges +1 and −1 cross 4.36 eV above the valence-band top and 0.61 eV below the conduction-band bottom, so the donor level is at least that deep. The charge of −1 may not be stable at all, since the state at a charge of 0 may lie lower.", "Counting from the valence-band top, the study from r²SCAN's energies, in the same gap, has (+1/0) at 4.29 eV; (0/−1) at 4.42 eV. That study's energy at a charge of 0 isn't plain r²SCAN's, whose self-interaction tends to spread a carrier. The trapped electron's energy is taken from its orbital, as calculated in the same structure without that carrier. Not all of that study's levels are settled.", "At a charge of +1, it has 1 O at 0.97 Å. At a charge of −1, it has 3 Zn at 1.68 to 1.73 Å and 1 Mg at 1.96 Å.", "With self-interaction taken out, the study in r²SCAN traps an electron 0.67 eV from the conduction-band bottom, at a charge of 0. Methods can differ by half an eV or more on such a carrier, even on one structure.", "These further numbers aren't settled. A state at a charge of 0 isn't counted, since a carrier is bound less than in r²SCAN with its self-interaction taken out. If it is counted, then by HSE06's own states, at +1, 0 and −1, (+1/0) lies 0.14 eV inside the conduction band.", "HSE06 often makes so wide a gap too narrow, by a few tenths of an eV or, in the widest, by over 2 eV, so levels may lie further from one edge or both than is given, and one just inside the true gap may be missed.", "The remaining notes are on the crystal's structure and ground state.", "Learned potentials relaxed some other structures of this formula and put them higher, and DFT didn't calculate them, so one may still be lower."]}, "run_times": {"this_property": ["Our DFT code, r²SCAN single point (6 atoms, 243 k-points): 3 s on 4 vCPUs (AMD EPYC 9R45).", "Our DFT code, HSE06 single point with band energies (6 atoms, 147 k-points, bands at 3 k-points): 15 s on 16 vCPUs (AMD EPYC).", "Our DFT code, r²SCAN single point with band energies (6 atoms, 400 k-points, bands at 4 k-points): 3 s on 4 vCPUs (AMD EPYC 9R45).", "Our DFT code, r²SCAN DFPT Γ-point phonons, permittivity and Born charges with their ground state (6 atoms, 243 k-points, further k-points of its own for the field's response): 12 s on 4 vCPUs (AMD EPYC 9R45).", "pydefect, finite-size charge corrections, 19 runs: 2 to 3 s each on 4 vCPUs (AMD EPYC), summing to 45 s.", "Its runs, timed or not, include those on the perfect crystal, and the semilocal search for the defect's structures."]}}